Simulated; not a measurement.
{"formula": "Y3Mg3CuAgGa", "space_group": "P-6", "property": "relaxed structure and formation energy", "method": {"name": "r²SCAN", "program": "dft", "known_error": "On alloys and other crystals with few anions or none in our tests, it missed measured formation enthalpies by 0.05 eV per atom and volumes by 1.5% on average. Its competing phases and elements may have used any of our builds. Put on one zero, their energies agreed within 0.13 meV per atom in nine of ten, but about one magnetic run in fifty ended in another state."}, "notes": ["A learned potential took the relaxation's first steps, and DFT finished it. No distortion of lower symmetry was looked for, except any that an order of spins or orbitals brings, so the crystal may be unstable against one.", "The hull is built from a list of measured and predicted phases of these elements, in the same method. Most of those were relaxed by a learned potential and then loosely by DFT, which in a few left the potential's cell as it was.", "In our tests the cohesive energies of 22 transition metals missed by 0.4 eV per atom on average, and a compound carries its elements' errors in proportion.", "The states at the Fermi level are averaged over about 0.1 eV.", "Our list of phases has no other structure of this formula, so none was compared."], "values": {"formation_energy_eV_per_atom": -0.361, "energy_above_hull_meV_per_atom": 13, "cohesive_energy_eV_per_atom": 3.37, "band_gap_eV": 0.0, "states_at_fermi_level_per_eV_per_atom": 0.69, "unenhanced_sommerfeld_coefficient_mJ_per_K2_per_mol_of_atoms": 1.63, "density_g_per_cm3": 4.77, "volume_Å3_per_atom": 22.48, "magnetic_order": "none", "dimensions_of_bonding": 3, "is_polar": false, "nearest_neighbours_Å": {"Mg–Cu": 2.78, "Mg–Ga": 2.86, "Mg–Ag": 2.87, "Y–Cu": 3.02}, "neighbours": {"Y": "1 Cu at 3.02 Å, 2 Ga at 3.06 Å, 2 Ag at 3.14 Å, 6 Mg (2 at 3.36, 2 at 3.37 and 2 at 3.43 Å) and 2 Y at 3.75 Å", "Mg": "2 Cu at 2.78 Å, 1 Ga at 2.86 Å, 1 Ag at 2.87 Å, 2 Mg at 3.05 Å and 6 Y (2 at 3.36, 2 at 3.37 and 2 at 3.43 Å)", "Cu": "6 Mg at 2.78 Å and 3 Y at 3.02 Å", "Ag": "3 Mg at 2.87 Å and 6 Y at 3.14 Å", "Ga": "3 Mg at 2.86 Å and 6 Y at 3.06 Å"}, "lowest_mixture_of_other_formulas": [{"formula": "Y3Mg3AgGa2", "space_group": "P-62m", "share_of_atoms": 0.5, "formation_energy_eV_per_atom": -0.517, "structure_is_from": "OQMD"}, {"formula": "Y2MgCu2", "space_group": "P4/mbm", "share_of_atoms": 0.212, "formation_energy_eV_per_atom": -0.232, "structure_is_from": "the Materials Project"}, {"formula": "YMgAg", "space_group": "P-62m", "share_of_atoms": 0.167, "formation_energy_eV_per_atom": -0.284, "structure_is_from": "the Materials Project"}, {"formula": "Y5Mg13Cu5", "space_group": "Cmcm", "share_of_atoms": 0.122, "formation_energy_eV_per_atom": -0.157, "structure_is_from": "the Materials Project"}], "energy_above_that_mixture_meV_per_atom": 13}, "structure": {"cell": {"a": 7.364, "c": 4.308}, "sites": [["Y", "3j", 0.4152, 0.0096, 0], ["Mg", "3k", 0.2392, 0.2384, 0.5], ["Cu", "1a", 0, 0, 0], ["Ag", "1d", "1/3", "2/3", 0.5], ["Ga", "1f", "2/3", "1/3", 0.5]], "relaxed_in": "r²SCAN", "before_relaxation": {"source": "a calculated one from the Open Quantum Materials Database", "space_group": "P-6", "cell": {"a": 7.442, "c": 4.226}, "sites": [["Y", "3j", 0.4133, 0.008, 0], ["Mg", "3k", 0.2403, 0.2398, 0.5], ["Cu", "1a", 0, 0, 0], ["Ag", "1d", "1/3", "2/3", 0.5], ["Ga", "1f", "2/3", "1/3", 0.5]]}}, "notes_on_the_results": {"notes": ["The formation energy is relative to hcp Y (ferromagnetic in r²SCAN, unlike the real metal; the moments lower that metal by about 40 meV per Y atom), hcp Mg, fcc Cu, fcc Ag and α-Ga.", "No lower state came from starting with parallel or opposed spins. The first, coarse run had moments, which died in the relaxation."]}, "run_times": {"relaxation_and_ground_state": ["The learned potential PET-MAD, first guess at the structure, which DFT may not use (9 atoms): 13 s on 4 vCPUs (Intel Xeon).", "r²SCAN single point, 7 runs (9 atoms): from 9 s (200 k-points, light settings) to 23 s (588 k-points) on 4 vCPUs (AMD EPYC), summing to 2.0 min.", "r²SCAN single point, 5 runs (spin-polarised, light settings): from 12 s (9 atoms, 200 k-points) to 46 s (18 atoms, 144 k-points) on 16 vCPUs (AMD EPYC), summing to 2.8 min.", "r²SCAN relaxation, 3 runs (9 atoms): from 15 s (588 k-points, 5 steps) to 24 s (225 k-points, spin-polarised, 7 steps) on 16 vCPUs, summing to 58 s.", "r²SCAN single point with band energies (9 atoms, 243 k-points, bands at 146 k-points): 9 s on 16 vCPUs (AMD EPYC).", "Together these used 72 vCPU-minutes."]}}